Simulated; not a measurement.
{"formula": "Cs3MnF6", "space_group": "I4/mmm", "property": "magnetic ground state among collinear orders", "method": {"name": "r²SCAN+U (U = 1.7 eV on Mn)", "program": "dft", "known_error": "On oxides and halides with a U in our tests, it told rightly whether a magnet has a net moment or is an antiferromagnet in 158 of 184, missed measured ordered moments by 0.3 μB on average, and gave an order to 10 of 11 that really have none. Its competing phases and elements may have used any of our builds. Put on one zero, their energies agreed within 0.13 meV per atom in nine of ten, but about one magnetic run in fifty ended in another state."}, "notes": ["The moments are spins alone, and a site's is that within a sphere whose radius is about 0.4 of its atom's shortest bond.", "A label such as F1 counts that element's sites, in the structure's order.", "In our tests on five chlorides and bromides, the gap in r²SCAN with a U was up to 1.5 eV too narrow. We have tested no fluoride, whose gap may be several eV too narrow."], "caution": "Some of these results are doubtful; see the notes after them.", "values": {"magnetic_order": "ferromagnetic", "kind_of_order_is_decided_in_this_method": false, "net_moment_μB_per_formula_unit": 4.0, "magnetisation_T": 0.22, "site_moments_μB": {"Mn": 3.31, "F1": 0.06}}, "structure": {"cell": {"a": 6.59, "c": 9.779}, "sites": [["Cs", "2a", 0, 0, 0], ["Cs", "4d", 0, 0.5, 0.25], ["Mn", "2b", 0, 0, 0.5], ["F", "4e", 0, 0, 0.2855], ["F", "8h", 0.2993, 0.2993, 0]], "relaxed_in": "r²SCAN+U (U = 1.7 eV on Mn)", "starting_structure": "a calculated one, made by putting other elements into a structure from the Materials Project or the Crystallography Open Database and relaxing it with the learned potential PET-OMat"}, "ground_state": {"method": "r²SCAN+U", "program": "dft", "energy_above_hull_meV_per_atom": 16}, "notes_on_the_results": {"notes": ["The lowest orders that were compared lie within 1 meV per magnetic atom of each other, so in this method the crystal would order only below about 10 K, if at all, unless other pairs of spins couple more strongly.", "Another structure of this formula, one built by analogy in space group P4/mnc, lies 8 meV per atom below the crystal.", "The magnetic order is undecided, since the lowest states are too close to rank with confidence. One of them has opposed spins and no net moment, and the values are for another.", "This is the lowest state found from four collinear starts. With the full k-points, and relaxed only where that promised a gain, the best other state, in which the share of Mn–Mn pairs that are opposed is all at 6.59 Å and half at 6.75 Å, lies within 0.1 meV per Mn of it.", "The electrons with a U may settle in several states, and this is the lowest that a search found in this cell."]}}